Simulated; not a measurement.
{"formula": "Th8In", "space_group": "I4/mmm", "property": "relaxed structure and formation energy", "method": {"name": "r²SCAN", "program": "our DFT code", "known_error": "On alloys and other crystals with few anions or none in our tests, it missed measured formation enthalpies by 0.05 eV per atom and volumes by 1.5% on average. Its competing phases and elements may have used any of our builds. Put on one zero, their energies agreed within 0.13 meV per atom in nine of ten, but about one magnetic run in fifty ended in another state."}, "notes": ["A learned potential took the relaxation's first steps, and DFT finished it. No distortion of lower symmetry was looked for, except any that an order of spins or orbitals brings, so the crystal may be unstable against one.", "The values with spin–orbit coupling rest on a further run, with no atom moved. All the others leave it out. In our tests on ThN and ThTe, the coupling raised the formation energy by 0.01 eV per atom in our DFT code, but by 0.06 and 0.03 in VASP.", "The hull is built from a list of measured and predicted phases of these elements, in the same method. Most of those were relaxed by a learned potential and then loosely by DFT, which in a few left the potential's cell as it was.", "In our tests the cohesive energies of Th to Cm missed by up to 1 eV per atom.", "The states at the Fermi level are averaged over about 0.1 eV.", "A label such as Th1 counts that element's sites, in the structure's order.", "The formation energy is relative to fcc Th and tetragonal In.", "Our list of phases has no other structure of this formula, so none was compared.", "Thorium has no stable isotope, so this crystal is radioactive."], "values": {"formation_energy_eV_per_atom": -0.05, "energy_above_hull_meV_per_atom": 48, "cohesive_energy_eV_per_atom": 5.6, "band_gap_eV": 0.0, "states_at_fermi_level_per_eV_per_atom": 1.33, "unenhanced_sommerfeld_coefficient_mJ_per_K2_per_mol_of_atoms": 3.14, "density_g_per_cm3": 11.44, "volume_Å3_per_atom": 31.78, "magnetic_order": "none", "formation_energy_with_spin_orbit_eV_per_atom": -0.041, "band_gap_with_spin_orbit_eV": 0.0, "states_at_fermi_level_with_spin_orbit_per_eV_per_atom": 1.26, "dimensions_of_bonding": 3, "is_polar": false, "nearest_neighbours_Å": {"Th–In": 3.5, "Th–Th": 3.51}, "neighbours": {"Th1": "2 In at 3.50 Å and 10 Th at 3.51 to 3.63 Å [cuboctahedron]", "Th2": "11 Th at 3.51 to 3.68 Å and 1 In at 3.57 Å [cuboctahedron]", "In": "12 Th (8 at 3.50 and 4 at 3.57 Å) [cuboctahedron]"}, "lowest_mixture_of_other_formulas": [{"formula": "Th", "share_of_atoms": 0.556}, {"formula": "Th3In", "space_group": "Pm-3m", "share_of_atoms": 0.444, "formation_energy_eV_per_atom": -0.22, "structure_is_from": "the Materials Project"}], "energy_above_that_mixture_meV_per_atom": 48}, "structure": {"cell": {"a": 10.816, "c": 4.889}, "sites": [["Th", "8h", 0.3359, 0.3359, 0], ["Th", "8i", 0.3297, 0, 0], ["In", "2a", 0, 0, 0]], "relaxed_in": "r²SCAN", "before_relaxation": {"source": "a calculated one from the Alexandria database", "space_group": "I4/mmm", "cell": {"a": 10.806, "c": 4.881}, "sites": [["Th", "8h", 0.3354, 0.3354, 0], ["Th", "8i", 0.3297, 0, 0], ["In", "2a", 0, 0, 0]]}}, "notes_on_the_results": {"notes": ["The relaxed crystal is itself among the listed phases, one from Alexandria.", "No lower state came from starting with parallel or opposed spins."]}, "run_times": {"relaxation_and_ground_state": ["The learned potential PET-MAD, first guess at the structure, which DFT may not use (9 atoms): 10 s on 4 vCPUs (AMD EPYC).", "Our DFT code, r²SCAN single point, 7 runs (9 atoms): from 23 s (160 k-points, light settings) to 35 s (160 k-points, spin-polarised, light settings) on 4 vCPUs (Intel Xeon), summing to 3.2 min.", "Our DFT code, r²SCAN single point, 5 runs (spin-polarised, light settings): from 13 s to 28 s (both of those: 9 atoms, 160 k-points) on 16 vCPUs (Intel Xeon), summing to 1.8 min.", "Our DFT code, r²SCAN relaxation, 2 runs (9 atoms): 11 s (160 k-points, 5 steps) and 13 s (320 k-points, 4 steps) on 16 vCPUs (Intel Xeon).", "Our DFT code, r²SCAN single point with band energies (9 atoms, 160 k-points, bands at 129 k-points): 18 s on 16 vCPUs (Intel Xeon).", "Our DFT code, r²SCAN single point with density of states (9 atoms, 81 k-points, 648-point k-mesh for the density of states): 29 s on 4 vCPUs (Intel Xeon).", "Our DFT code, r²SCAN+SOC single point with density of states (9 atoms, 81 k-points, 648-point k-mesh for the density of states): 19 s on 16 vCPUs (AMD EPYC).", "Together these used 61 vCPU-minutes."]}}